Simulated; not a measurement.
{"formula": "Ba3SrSb2O9", "space_group": "P-1", "property": "point defect", "of": {"defect": "Ba on Sr's site", "site": ["Sr", "1b", 0, 0, 0.5]}, "method": {"name": "r²SCAN supercell at one k-point, searched from several starting structures in PBEsol, relaxed in VASP, given its energies by single points in our DFT code, corrected for its size, and set against HSE06's band edges", "program": "VASP 6.6.1 for the supercells' structures, with our DFT code for their energies, our DFT code for the band edges and the permittivity, and pydefect 0.10.1 for the correction", "known_error": "This sort of defect wasn't checked systematically, but donors' levels deeper than 0.1 eV were 0.4 eV from measured ones on average, and anion vacancies' 0.6 eV; formation energies were 0.5 eV off for Schottky and Frenkel pairs, nearly all in halides, and a like calculation of neutral oxygen vacancies was 0.8 eV off. All those tests but the oxygen vacancies' had VASP's energies for the supercells, and not our DFT code's. The cells weren't relaxed again in our DFT code, which would usually change the energies only slightly."}, "notes": ["O₂ is taken as no richer than at 1000 K and 1 bar, and all else is at 0 K.", "An electron that might trap itself beside it wasn't sought. This Ba has no valence electron left to give once the defect's charge is 0, so at +2 the further holes are on the host's atoms. Only the nearest neighbours are listed, so longer bonds may be left out. HSE06 often makes so wide a gap too narrow, by a few tenths of an eV or, in the widest, by over 2 eV, so levels may lie further from one edge or both than is given, and one just inside the true gap may be missed. The edges' error also passes into the formation energies of charged states, and of those with a shallow or localised carrier.", "The remaining notes are on the crystal's structure and ground state.", "The gap in r²SCAN is typically 20 to 30% too narrow, by our tests."], "caution": "Some of these results are doubtful; see the notes after them.", "structure": {"cell": {"a": 6.114, "b": 6.118, "c": 15.173, "alpha": 90.17, "beta": 91.99, "gamma": 119.79}, "sites": [["Ba", "2i", 0.0115, 1.005, 0.2498], ["Ba", "2i", 0.3087, 0.6465, 0.9067], ["Ba", "2i", 0.3567, 0.6781, 0.5976], ["Sr", "1a", 0, 0, 0], ["Sr", "1b", 0, 0, 0.5], ["Sb", "2i", 0.3087, 0.6493, 0.344], ["Sb", "2i", 0.3591, 0.6874, 0.1562], ["O", "2i", 0.0542, 0.5641, 0.2346], ["O", "2i", 0.0815, 0.327, 0.3939], ["O", "2i", 0.1761, 0.8421, 0.3981], ["O", "2i", 0.1774, 0.3999, 0.0767], ["O", "2i", 0.2756, 0.908, 0.0906], ["O", "2i", 0.3131, 0.1996, 0.891], ["O", "2i", 0.4151, 0.2602, 0.5713], ["O", "2i", 0.4378, 0.486, 0.2544], ["O", "2i", 0.5151, 0.9468, 0.2612]], "relaxed_in": "r²SCAN", "starting_structure": "a measured one from the Crystallography Open Database"}, "values": {"host_band_gap_eV": 5.12, "stable_charges": [0], "further_charges_may_be_stable": true, "transition_levels": [], "formation_energy_with_fermi_level_at_valence_band_top_eV": {"0": 0.25}, "formation_energy_with_fermi_level_in_mid_gap_eV": 0.25, "growth_for_these_energies": {"favours_the_defect": "most", "chemical_potentials_from_elements_at_0_K_eV": {"Ba": -4.42, "Sr": -5.25}, "in_equilibrium_with": ["solid Ba₄Sb₂O₉ (structure by analogy)"]}, "opposite_growth": {"chemical_potentials_from_elements_at_0_K_eV": {"Ba": -5.1, "Sr": -5.09}, "in_equilibrium_with": ["solid Sr₆Sb₂O₁₁ (structure by analogy)", "solid Sr₂Sb₂O₇ from the Materials Project"], "adds_to_formation_energy_eV": 0.85}}, "ground_state": {"method": "r²SCAN", "program": "our DFT code", "energy_above_hull_meV_per_atom": 0, "magnetic_order": "none"}, "notes_on_the_results": {"notes": ["Charges from +2 to −2 were calculated, in a supercell of 90 atoms whose images lie 10.6 Å apart. There, at one mean-value k-point, away from Γ, VASP relaxed 18 defect structures with PBEsol, and then, with r²SCAN, the best at each charge that the defect held. A relaxation stops, often at its first step in the second functional, once it is predicted to gain under 4 meV more in the first or 8 meV in the second, and that gain is counted. One that runs out of steps may have up to 50 meV left. The size correction (after Kumagai and Oba) uses a static permittivity of 16 to 28 by axis. Of two sites it is on the one that is lowest at a charge of 0, by 0.03 eV in PBEsol. Its other charges were started only there, and on another site its levels may differ.", "Aligned by the mean electrostatic potential, HSE06's valence-band top lies 0.80 eV below r²SCAN's, and its conduction-band bottom 0.24 eV above r²SCAN's, whose gap is 4.09 eV with the supercell's settings. These values leave out spin–orbit coupling, which hardly changes the ground state's gap. Unless it is said below, a deep level stays put while those edges move, so its depth changes by that edge's shift.", "The formation energies and levels are from single points in our DFT code with r²SCAN, at the same k-point, on the structures that VASP relaxed: the perfect cell's and the defect's at charges of +2 and 0, and also as the trapped hole distorts it. The elements' energies are our DFT code's too, as the chemical potentials are. The structures, the spins, the orbitals that decide which states count and the relaxation that follows a capture are VASP's. So are r²SCAN's own gap and band edges above, and the energy by which the perfect crystal traps a carrier, which therefore compares only roughly with the energies here.", "The charges' crossing (+2/0) lies 0.50 eV above the valence-band top.", "At a charge of 0, it has 6 O at 2.47 to 2.54 Å, where Sr had 6 O at 2.37 to 2.44 Å. At a charge of +2, it has 6 O at 2.50 to 2.63 Å, where Sr had 6 O at 2.37 to 2.44 Å, and one O atom has moved 1.4 Å off its site, and two O have formed a bond of 1.54 Å. At a charge of +1 the defect has the localised hole. It is shared by two O, which close from 2.78 to 2.35 Å and hold 46% and 40% of its orbital.", "The following capture's numbers are only for information, and aren't settled, since the energy of one of its two charges isn't. At a charge of +1 the defect can capture an electron from the conduction-band bottom, which frees 4.26 eV. The atoms then move, by 5.9 amu^½ Å in mass-weighted distance, and give 1.40 eV to phonons, so the emission peaks at 2.86 eV. Of that relaxation, 0.29 eV is the correction for the cell's size, mostly for the ions' polarisation beyond it. The motion and its forces are only those within the cell. By the forces that set off that motion, the phonons' mean energy is 51 meV, and so the Huang–Rhys factor is 27. That makes the band 0.63 eV wide at half its height in the cold, and 0.73 eV at 300 K. The two states' parabolas cross 1.5 eV up, which is the classical barrier to capture without light. Any error in HSE06's gap passes into these energies.", "A hole traps itself beside it by 0.88 eV, and in the perfect crystal by 0.89 eV, both by VASP, so the defect hardly binds it, and the energy and levels at a charge of +1 aren't counted. Whether a charge more positive than 0 is stable isn't known, since that turns on an energy that this method can't give.", "These numbers aren't settled, and are only for information. With the Fermi level at the valence-band top, the formation energy came out at −0.76 eV at a charge of +2 and −0.62 eV at +1. A localised carrier's energy is from an orbital of the distorted cell without it, and moves with its band edge from r²SCAN to HSE06. Counted from the valence-band top, the runs put the level (+2/+1) at 0.14 eV and the level (+1/0) at 0.87 eV."]}, "run_times": {"this_property": ["Our DFT code, r²SCAN single point (30 atoms, 24 k-points): 8 s on 16 vCPUs (Intel Xeon).", "Our DFT code, HSE06 single point with band energies (30 atoms, 12 k-points, bands at 4 k-points): 5.0 min on 16 vCPUs (Intel Xeon).", "Our DFT code, r²SCAN single point with band energies (30 atoms, 50 k-points, bands at 4 k-points): 22 s on 16 vCPUs (Intel Xeon).", "Our DFT code, r²SCAN DFPT Γ-point phonons, permittivity and Born charges with their ground state (30 atoms, 24 k-points, further k-points of its own for the field's response): 2.7 min on 16 vCPUs (AMD EPYC).", "pydefect, finite-size charge corrections, 19 runs: 2 to 4 s each on 4 vCPUs, summing to 50 s.", "Our DFT code, r²SCAN single point, 4 runs (90 atoms, 1 k-point): from 55 s (charged cell) to 1.7 min on 4 vCPUs (Intel Xeon), summing to 5.1 min.", "Our DFT code, r²SCAN single point with band energies (30 atoms, 50 k-points, bands at 13 k-points): 2.0 min on 4 vCPUs (Intel Xeon).", "Its runs, timed or not, include those on the perfect crystal, and any on an element, but not those behind its hull of competing phases."]}}